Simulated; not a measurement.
{"formula": "Rb2MoSe2S", "space_group": "C2/m", "property": "relaxed structure and formation energy", "method": {"name": "r²SCAN+rVV10", "program": "dft"}, "notes": ["The hull is built from a list of measured and predicted phases of these elements, in the same method. Most of those were relaxed by a learned potential and then loosely by DFT, which in a few left the potential's cell as it was.", "In our tests the cohesive energies of 22 transition metals missed by 0.4 eV per atom on average, and a compound carries its elements' errors in proportion.", "A label such as Rb1 counts that element's sites, in the structure's order.", "The formation energy is relative to bcc Rb, bcc Mo, trigonal Se and orthorhombic S₈.", "Our list of phases has no other structure of this formula, so none was compared.", "Without a U, the gap in r²SCAN+rVV10 of a compound with moments on an open d shell can be several times too narrow.", "r²SCAN+rVV10 can choose the wrong magnetic order, or give one to a crystal that really has none."], "values": {"formation_energy_eV_per_atom": -1.06, "energy_above_hull_meV_per_atom": 31, "cohesive_energy_eV_per_atom": 3.75, "band_gap_eV": 0.51, "gap_is_direct": false, "least_direct_gap_eV": 0.56, "density_g_per_cm3": 3.85, "volume_Å3_per_atom": 32.84, "magnetic_order": "antiferromagnetic", "kind_of_order_is_decided_in_this_method": true, "net_moment_μB_per_formula_unit": 0.0, "dimensions_of_bonding": 3, "is_polar": false, "nearest_neighbours_Å": {"Mo–S": 2.3, "Mo–Se": 2.37, "Rb–Se": 3.34}, "neighbours": {"Rb1": "5 Se at 3.34 to 3.55 Å and 2 S at 3.47 Å", "Rb2": "5 Se at 3.49 to 3.56 Å and 2 S at 3.75 Å", "Mo": "2 S at 2.30 Å, 2 Se at 2.37 and 2.38 Å and 1 Mo at 2.82 Å [MoS₂Se₂ tetrahedron, angles 104 to 112°]", "Se1": "1 Mo at 2.38 Å and 5 Rb at 3.34 to 3.56 Å", "Se2": "1 Mo at 2.37 Å and 5 Rb at 3.46 to 3.55 Å", "S": "2 Mo at 2.30 Å (76° apart) and 4 Rb (2 at 3.47 and 2 at 3.75 Å)"}, "lowest_mixture_of_other_formulas": [{"formula": "Rb3MoSe4", "space_group": "Pnma", "share_of_atoms": 0.567, "formation_energy_eV_per_atom": -1.078, "structure_is_by_analogy": true}, {"formula": "RbMo2S4", "space_group": "P1", "share_of_atoms": 0.292, "formation_energy_eV_per_atom": -1.075, "structure_is_by_analogy": true}, {"formula": "Rb2Se", "space_group": "Pnma", "share_of_atoms": 0.113, "formation_energy_eV_per_atom": -1.264, "structure_is_by_analogy": true}, {"formula": "RbMo3Se3", "space_group": "P6_3/m", "share_of_atoms": 0.029, "formation_energy_eV_per_atom": -0.839, "structure_is_from": "the Materials Project"}], "energy_above_that_mixture_meV_per_atom": 31}, "structure": {"cell": {"a": 13.795, "b": 7.067, "c": 9.941, "beta": 125.58}, "sites": [["Rb", "4i", 0.0841, 0, 0.356], ["Rb", "4i", 0.2936, 0, 0.1812], ["Mo", "4i", 0.3954, 0, 0.837], ["Se", "4i", 0.1996, 0, 0.7703], ["Se", "4i", 0.3926, 0, 0.5966], ["S", "4g", 0, 0.2427, 0]], "relaxed_in": "r²SCAN+rVV10", "before_relaxation": {"source": "a calculated one from the Open Quantum Materials Database", "space_group": "C2/m", "cell": {"a": 14.269, "b": 7.145, "c": 10.191, "beta": 126.09}, "sites": [["Rb", "4i", 0.0847, 0, 0.3603], ["Rb", "4i", 0.3079, 0, 0.1909], ["Mo", "4i", 0.395, 0, 0.84], ["Se", "4i", 0.2038, 0, 0.7763], ["Se", "4i", 0.388, 0, 0.5997], ["S", "4g", 0, 0.2496, 0]]}}, "notes_on_the_results": {"notes": ["DFT reaches this structure both by itself and after a learned potential has taken the relaxation's first steps. No distortion of lower symmetry was looked for, except any that an order of spins or orbitals brings, so the crystal may be unstable against one.", "Through its 2 Se and 2 S, Mo shares an edge with 1 Mo. That count leaves out Rb.", "The Rb₂Se in the mixture lies 3 meV per atom below a measured form, which is in space group Fm-3m (COD 1535077).", "The band gap is indirect, from the zone-boundary point k = (1, 0, 0) to the zone-boundary point k = (1, 0, −0.5). The least direct gap lies at the zone-boundary point k = (1, 0, −0.5). Here k is in the reciprocal axes of the conventional cell."], "on_the_method": {"known_error": "On compounds with a large volume per atom in our tests, it missed measured formation enthalpies by 0.06 eV per atom and volumes by 1.7% on average. Its competing phases and elements may have used any of our builds. Put on one zero, their energies agreed within 0.13 meV per atom in nine of ten, but about one magnetic run in fifty ended in another state."}}, "run_times": {"relaxation_and_ground_state": ["The learned potential PET-MAD, first guess at the structure, which DFT may not use (12 atoms): 12 s on 4 vCPUs (AMD EPYC).", "r²SCAN+rVV10 single point, 10 runs (12 atoms): from 12 s (32 k-points, light settings) to 34 s (30 k-points, spin-polarised) on 4 vCPUs (Intel Xeon), summing to 3.8 min.", "r²SCAN+rVV10 single point, 28 runs: from 5 s (12 atoms, 96 k-points, light settings) to 66 s (24 atoms, 60 k-points, spin-polarised) on 16 vCPUs, summing to 11 min.", "r²SCAN+rVV10 relaxation, 11 runs: from 9 s (12 atoms, 45 k-points, spin-polarised, 5 steps) to 53 s (12 atoms, 108 k-points, spin-polarised, 7 steps) on 16 vCPUs, summing to 4.2 min.", "r²SCAN+rVV10 single point with band energies, 2 runs (12 atoms, 108 k-points, spin-polarised): 55 s (bands at 36 k-points) and 76 s (bands at 108 k-points) on 16 vCPUs (Intel Xeon).", "Together these used 4.8 vCPU-hours."]}}